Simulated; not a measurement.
{"step": "H2* → 2 H*", "covered_by": "C2H5*, 4 in the cell, or 3.9 a nm²", "face": "Ru(0001)", "about": "Part of a network of reactions for the thermal atomic layer deposition of Ru on itself. The slab was cut from the crystal at rev-vdW-DF2's lattice (a = 2.711, c = 4.276 Å), and is 6.4 Å thick, with its lowest 50% of atoms held. In rev-vdW-DF2's tests of this slab with Cl, CO and an adatom, a finer k-mesh than the energies' moved an energy of adsorption by up to 0.01 eV (0.5%), a wider cell (where the site was the same) by 0.01 eV (0.6%), and more held layers by 0.07 eV (3.3%), where the percentages are of those energies' mean size.", "method": "Plane-wave PAW DFT in our DFT code. rev-vdW-DF2 made the structures and vibrations, from starts that learned potentials proposed, and r²SCAN+rVV10, optB88-vdW and RPBE are single points on those structures. optB88-vdW is close kin to rev-vdW-DF2, so their agreement shows little. RPBE has no dispersion, so it binds large fragments too weakly, to the slab and to each other. A star marks what is adsorbed. Energies are electronic, with no zero-point energy unless they say so. PET-MAD ran with D3 dispersion. The slab is Ru64, with its lowest 32 atoms held, in a cell of 1.02 nm² by 22.5 Å, with a dipole correction. Its k-mesh is 2×2 shifted for structures and 3×3 shifted for energies, which are extrapolated from a Gaussian smearing of 0.2 eV. Each energy had a search for lower electronic states. rev-vdW-DF2's also tested for a magnet, and the other methods have spin only where it found one. In a bond or a structure the slab's atoms are marked (s) and the layer's (l), and z is from the slab's highest atom under the layer alone. Atoms count as bonded within 1.22 times the sum of their covalent radii plus 0.1 Å, and hollows of different stacking aren't told apart. Wavenumbers are with the slab held still, so by the reduced mass the stretch of a bond to one of its atoms is too low, by up to about half where that atom is much the lighter. The layer is held still too, so the stretch of a heavy atom's bond to one of its light atoms can be several times too low. The layer's copies are spectators, and whatever the equation names is added to them. Every structure has that same count, which stay whole on the slab but are arranged anew, and its energy is taken against the layer alone, as its own search arranged it, which needn't be the lowest way. What is added can squeeze the spectators into the rest of a small cell, which can cost more than on a wide face at this coverage. Only a metal atom that is added, bare or in a complex, may bond to spectators, and not if one of its ligands is their like. Any other bond to one counts as another species, and so as another step. Whether such a layer would form, or last at a process's temperature, isn't tested here. Each reactant and product is at its lowest found, in a cell of its own with the whole layer. But H2* was sought by landing the free molecule, so a lower form may lie behind a barrier. A path may pass through such a form, and the values still count from the given one.", "the_layer_alone_in_rev-vdW-DF2": {"copies_by_their_bonds": {"C to 3 Ru; H to 1 Ru (×2)": 3, "C to 2 Ru; H to 1 Ru": 1}}, "search": "The learned potential PET-MAD began 18 scans and 40 guesses with the bonds half made, tried tops in 64 further arrangements of the spectators, and refined the lowest. DFT tried 4 of its lowest paths, and a lower one may exist. Moves between sites, of the spectators too, are taken to be faster than the step.", "known_errors": ["Against 15 barriers of small molecules on Ru, Rh, Ir and NiAl, derived from measurements (three are those of functionals that match molecular beams, one of them RPBE), the mean absolute error was 0.41 eV (46% of the mean size) in rev-vdW-DF2, 0.50 (55%) in r²SCAN+rVV10, 0.35 (39%) in optB88-vdW and 0.16 (18%) in RPBE. On average rev-vdW-DF2 put the 7 from the gas 0.56 eV (77%) too low, the 5 splittings on the surface 0.29 eV (31%) too low and the 3 recombinations 0.28 eV (22%) too high. In rev-vdW-DF2, 29 differences between them of over 0.2 eV (0.87 on average) were 58% off, and 86% had the right sign. So rev-vdW-DF2 missed our pass mark (0.2 eV and 25%, with differences under 50% off and 85% right in sign). RPBE met it. Trends between faces are barely tested. No measured case had a halogen, a precursor or a large ligand, or was on Mo or a silicide.", "That check is of clean faces. Among spectators only two values were checked, water's binding among O on Ru and CO's barrier to burning among O on Rh (with 0.44 of a layer, against the measured 0.5), and the mean absolute error was 0.18 eV (20% of the mean size) in rev-vdW-DF2, 0.33 (37%) in r²SCAN+rVV10, 0.18 (21%) in optB88-vdW and 0.27 (30%) in RPBE. These are too few for a pass.", "A lower arrangement may exist. A fragment that is no step's reactant has seldom had such a start.", "Of 161 random states and tops on covered faces, a search twice as long from another seed found one lower by over 0.1 eV for 29 (18%), by 1.12 eV at most, and only a higher one for 25. It found one for 1 of the 2 that had none.", "In 14 random cases with no spin in the narrower cells, VASP's r²SCAN+rVV10 gave the saddles' heights over their two ends within 0.008 eV of this program's on average (1.0% of their mean size), and 0.04 eV at worst."], "outcome": "The top is a saddle that was converged on DFT's forces, with a negative curvature along its mode. DFT relaxations from its two sides gave the structures before and after it. Those could stop at 0.05 eV/Å, so either may be a shelf and no true minimum.", "top_above_the_reactants_eV": {"covered": {"rev-vdW-DF2": 0.22, "r²SCAN+rVV10": 0.21, "optB88-vdW": 0.17, "RPBE": 0.22, "range": "0.05 eV, 24% of their mean size (0.05 eV without RPBE)"}, "clean": {"rev-vdW-DF2": 0.04, "r²SCAN+rVV10": 0.02, "optB88-vdW": 0.05, "RPBE": 0.04}}, "top_above_the_free_molecule_eV": {"covered": {"rev-vdW-DF2": -0.24, "r²SCAN+rVV10": -0.41, "optB88-vdW": -0.23, "RPBE": 0.01, "range": "0.42 eV, 189% of their mean size (0.18 eV without RPBE)", "signs": "too near zero to tell"}, "clean": {"rev-vdW-DF2": -0.49, "r²SCAN+rVV10": -0.67, "optB88-vdW": -0.39, "RPBE": -0.25}}, "top_above_the_products_eV": {"covered": {"rev-vdW-DF2": 0.73, "r²SCAN+rVV10": 0.75, "optB88-vdW": 0.63, "RPBE": 0.84, "range": "0.21 eV, 28% of their mean size (0.12 eV without RPBE)"}, "clean": {"rev-vdW-DF2": 0.75, "r²SCAN+rVV10": 0.79, "optB88-vdW": 0.72, "RPBE": 0.7}}, "reaction_energy_eV": {"covered": {"rev-vdW-DF2": -0.51, "r²SCAN+rVV10": -0.53, "optB88-vdW": -0.47, "RPBE": -0.62, "range": "0.15 eV, 28% of their mean size (0.06 eV without RPBE)", "signs": "agree"}, "clean": {"rev-vdW-DF2": -0.71, "r²SCAN+rVV10": -0.77, "optB88-vdW": -0.67, "RPBE": -0.66}}, "rise_of_the_top_from_the_clean_face_eV": {"rev-vdW-DF2": 0.25, "r²SCAN+rVV10": 0.26, "optB88-vdW": 0.16, "RPBE": 0.26, "range": "0.10 eV, 43% of their mean size (0.10 eV without RPBE)", "signs": "agree"}, "rates": {"about": "By transition-state theory, at kT/h over the highest in free energy of the top and the two sides, with no tunnelling, diffusion or count of equivalent paths. Where two fragments meet, a constant is per site, and is to be multiplied by both coverages. The adsorbate's atoms vibrate harmonically on a rigid slab, with imaginary modes and those under 50 cm⁻¹ raised to that, which understates the entropy of what is loosely bound. They leave out the layer's own vibrations and the entropy of its arrangements.", "°C": [200, 300, 400], "forward": {"rev-vdW-DF2_zero_point_change_to_the_top_eV": -0.06, "rev-vdW-DF2_prefactor_over_the_top_at_300_°C_per_s": "1.3e+13", "log10_rate_constant_per_s": {"rev-vdW-DF2": [11.3, 11.7, 12.0], "r²SCAN+rVV10": [11.4, 11.8, 12.0], "optB88-vdW": [12.0, 12.2, 12.4], "RPBE": [11.4, 11.7, 12.0], "range": [0.7, 0.5, 0.4], "range_without_RPBE": [0.7, 0.5, 0.4]}}, "backward": {"rev-vdW-DF2_zero_point_change_to_the_top_eV": -0.03, "rev-vdW-DF2_prefactor_over_the_top_at_300_°C_per_s": "4.5e+13", "log10_rate_constant_per_s": {"rev-vdW-DF2": [6.1, 7.5, 8.5], "r²SCAN+rVV10": [5.9, 7.3, 8.4], "optB88-vdW": [7.1, 8.3, 9.2], "RPBE": [4.9, 6.5, 7.6], "range": [2.2, 1.8, 1.6], "range_without_RPBE": [1.2, 1.0, 0.8]}}, "from_the_gas": {"about": "Of an ideal gas that is trapped at every collision, and then either leaves or takes this step, on 15 sites a nm². It assumes a free way to where the path begins, which may be a ready hole in the layer, so the real chance may be orders of magnitude lower.", "collisions_per_site_and_s_at_10_Pa": [57000.0, 52000.0, 48000.0], "log10_chance_per_collision_if_the_way_in_is_free": {"rev-vdW-DF2": [0.0, 0.0, -0.1], "r²SCAN+rVV10": [0.0, 0.0, 0.0], "optB88-vdW": [0.0, 0.0, -0.1], "RPBE": [-1.3, -1.3, -1.2], "range": [1.3, 1.3, 1.2], "range_without_RPBE": [0.0, 0.0, 0.1]}}}, "in_rev-vdW-DF2": {"apart": {"H2*": "H to 1 Ru (×2)", "H*": "H to 3 Ru"}, "along_the_path": {"before": {"eV_against_the_top_on_the_structures_mesh": 0.0, "parting_H1–H2_Å": 0.96, "bonded": "H to 1 Ru (×2)"}, "top": {"eV_against_the_top_on_the_structures_mesh": 0.0, "parting_H1–H2_Å": 1.09, "bonded": "H to 1 Ru (×2)"}, "after": {"eV_against_the_top_on_the_structures_mesh": -0.7, "parting_H1–H2_Å": 3.12, "bonded": "H to 3 Ru (×2)"}}, "at_the_top": {"bonds_to_the_slab_Å": {"H1–Ru(s)": [1.68], "H2–Ru(s)": [1.67]}, "bader_charge_e": -0.14, "bader_charges_e": {"H1": -0.07, "H2": -0.07}, "work_function_eV": {"the_layer_alone": 3.75, "with_it": 3.71}, "wavenumbers_cm-1": "582i 171 280 409 1830 1887", "to_the_nearest_spectators_Å": ["H2–H(l) 2.27", "H2–H(l) 2.52", "H1–H(l) 2.79"], "structure_Å": "H1 0.00 0.00 1.55; H2 -0.64 -0.88 1.62; Ru(s) -0.46 -0.48 0.01; H(l) -2.38 -0.59 3.05; H(l) 0.98 -2.76 2.07; H(l) 2.20 0.98 2.96"}}, "doubts": ["The barrier to getting through the layer from the gas has no estimate here, and may be what limits this step.", "Some of these results are doubtful; see the notes after them."], "notes_on_the_results": {"doubts": ["In rev-vdW-DF2 1 of 6 starts of H2* didn't stay as they were. The lowest of those became 2 H*, 0.45 eV below the given state, which may be short-lived.", "On PET-MAD 9 of 40 starts of H2* on the clean face broke up, so it may split as it lands. Its state is only the lowest that stayed whole."]}, "run_times": ["a search for a fragment's layers with the learned potential PET-MAD (141 atoms): 2,943 s on 16 vCPUs (AMD EPYC).", "anneals by molecular dynamics, and relaxations with a learned potential, and not DFT (92 atoms): 101 s on one shared H100.", "relaxations with a learned potential, and not DFT (92 atoms): 2 s on one shared H100.", "rev-vdW-DF2 relaxation of a slab in our DFT code, 4 runs (92 atoms): 70 to 221 s each on 16 vCPUs (AMD EPYC).", "rev-vdW-DF2 single point on a slab in our DFT code, with a search for lower electronic states, 4 runs (92 to 94 atoms): 20 to 353 s each on 16 vCPUs (AMD EPYC, Intel Xeon).", "a search for a fragment's poses with the learned potential PET-MAD (66 atoms): 158 s on 16 vCPUs (AMD EPYC).", "a search for a step's saddles with the learned potential PET-MAD, 2 runs (66 to 94 atoms): 365 to 1,358 s each on 16 vCPUs (AMD EPYC, Intel Xeon).", "a search for a fragment's poses among spectators with the learned potential PET-MAD (94 atoms): 492 s on 16 vCPUs (Intel Xeon).", "rev-vdW-DF2 search for a saddle and its ends in our DFT code, with the learned potential PET-MAD choosing the steps (94 atoms): 1,824 s on 16 vCPUs (Intel Xeon).", "r²SCAN+rVV10 single point on a slab in our DFT code, with a search for lower electronic states, 2 runs (92 to 94 atoms): 129 to 490 s each on 16 vCPUs (AMD EPYC, Intel Xeon).", "optB88-vdW single point on a slab in our DFT code, with a search for lower electronic states, 2 runs (92 to 94 atoms): 54 to 65 s each on 16 vCPUs (AMD EPYC).", "RPBE single point on a slab in our DFT code, with a search for lower electronic states, 2 runs (92 to 94 atoms): 35 to 143 s each on 16 vCPUs (AMD EPYC, Intel Xeon).", "rev-vdW-DF2 force constants of an adsorbate by finite differences in our DFT code (94 atoms): 164 s on 16 vCPUs (AMD EPYC)."]}